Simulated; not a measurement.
{"material": "amorphous SiO₂/largely crystalline HfO₂ with an oxide layer of 75% Sn and 25% La", "family": "dipole layers between amorphous silica and largely crystalline hafnia", "design": {"dopant": "Sn", "codopant": "La", "share": 25}, "added_cations_1e14_per_cm2": {"La": 1.81, "Sn": 5.44}, "method": "Learned potentials made this structure. NEP89 quenched the two films, and PET-MAD relaxed them, and then, with every mass set to 25 u, melted the middle of the stack at 5000 K, held it at 3200 K for 4.5 ps, cooled it to 1400 K in 9 ps and then to 100 K, and relaxed it. r²SCAN at 500 eV (PAW, Γ point, dipole correction) then relaxed it for up to 12 steps, towards 0.12 eV/Å. Atoms tagged 0 stayed where the potentials put them, and those tagged 2 moved as one body. The undoped stacks' and crystalline oxides' values were calculated beforehand in the DFT code, with the same PAW files. A threshold shift is the vacuum step of a blank, which is the same stack with a layer of HfO₂, less this stack's.", "check_against_measurements": "This method missed its check: for six elements, differences between mean shifts were 0.32 V off, where 0.25 was allowed and predicting no change gives 0.44. That supports a large change's direction, and not its size. The other quantities are unchecked. No measured shift was compared for Sn.", "limits": "There is no silicon channel, gate metal or fixed charge, and the layer was put at the interface by hand. The potentials have no explicit long-range electrostatics. PET-MAD's energies favour large dipoles more than r²SCAN's do, so it probably exaggerates differences between layers. The slab's free faces can set its gap. The melt's height is fixed by an assumed volume for each oxide, which the added thickness mostly repeats.", "note": "This is one small glass. Its step scatters from glass to glass by 0.6 to 1.2 V, depending on the layer, so only the mean of many is a prediction. A state's shares are as the DFT code divides it among the atoms, and another division would give other shares.", "zero_of_the_shifts": "The blank only adds HfO₂ to HfO₂, which should shift nothing, yet its vacuum step lies 0.26 ± 0.05 V from that of the stack with no layer, for an unknown cause. So the zero of these shifts is unsure by about that much, and those from the blank were mostly more negative than the measured ones. This layer's mean shift is negative from the blank and positive from the stack with no layer, so the calculation doesn't show which way it moves a threshold.", "threshold_shift_of_all_cells_V": {"mean": -0.218, "standard_error": 0.074, "cells": 124, "mean_from_the_stack_with_no_layer": 0.048}, "r2SCAN": {"vacuum_step_hafnia_less_silica_eV": -1.688, "slab_gap_eV": 3.544, "highest_filled_state_shares": {"O": 0.96, "Si": 0.03, "Hf": 0.0, "La": 0.0, "Sn": 0.01}, "lowest_empty_state_shares": {"O": 0.6, "Si": 0.03, "Hf": 0.07, "La": 0.02, "Sn": 0.27}, "threshold_shift_V": 0.061, "largest_force_left_eV_per_angstrom": 0.114, "dopants": {"La": {"effective_coordination_number": 4.68, "oxygen_bond_angstrom": 2.427, "share_of_its_oxygens_on_Si": 0.33, "share_of_its_oxygens_on_Hf": 0.44}, "Sn": {"effective_coordination_number": 5.45, "oxygen_bond_angstrom": 2.054, "share_of_its_oxygens_on_Si": 0.48, "share_of_its_oxygens_on_Hf": 0.48}}, "Si_O_Si_bridges": 39, "oxygens_on_one_Si": 18, "O_O_bonds": 0}, "structure_from_the_learned_potentials": {"cell_angstrom": [10.5, 10.5, 30.0], "elements": "O O O Si O Si Si Si O O O O O O Si O Si Si O O O O O O Si O Si O O Si Si Si O Si O O O Si Si O O O O O O O O Si O O O Si O Si O O O O O O Si O Si O Si O Si O Si O Si O O O O O O O Hf O O O O O O Hf Hf Hf O Hf O Hf O O Hf O O O O O O O O O O Hf O O Hf O O O O Hf O Hf Hf O O O O Hf O Hf O O Hf O O O Hf Hf O O Hf Hf Hf Hf O Hf Hf O O Hf O O O La Sn Sn O O O O O O O O O Sn O Sn Sn Sn O La O", "tags": "10100011111111100111100011000101010111110011101110101110000000100111000011211211212212221111122212121121122211221111222221211221111121222221222111111111111111111111111", "positions_angstrom": [[6.085, 6.828, 12.039], [4.009, 0.845, 6.059], [2.288, 2.985, 14.751], [4.506, 9.771, 6.174], [3.148, 3.468, 6.527], [2.521, 4.906, 7.123], [3.308, 4.904, 10.072], [8.866, 2.036, 10.068], [5.653, 7.874, 14.493], [9.925, 5.59, 10.856], [4.393, 5.613, 13.872], [9.787, 0.186, 12.569], [2.105, 5.59, 10.868], [6.913, 5.734, 14.515], [0.707, 3.277, 14.92], [4.399, 2.02, 8.419], [7.486, 9.611, 6.366], [4.252, 2.21, 10.044], [5.097, 2.895, 13.521], [3.728, 0.806, 10.711], [7.687, 9.119, 12.456], [7.993, 0.663, 6.224], [10.472, 0.589, 6.609], [8.596, 8.468, 5.951], [5.774, 6.425, 13.609], [7.44, 5.859, 10.022], [9.773, 7.464, 6.507], [3.448, 8.718, 5.463], [9.188, 4.302, 8.637], [4.823, 10.312, 11.34], [3.411, 1.947, 7.122], [8.695, 4.86, 10.071], [0.634, 7.739, 5.618], [9.186, 0.933, 15.845], [2.069, 1.305, 7.78], [4.471, 9.242, 12.474], [0.847, 6.947, 12.722], [8.707, 9.997, 11.57], [0.783, 6.444, 11.195], [8.078, 0.765, 10.725], [2.666, 6.396, 6.415], [0.243, 10.16, 9.004], [9.134, 8.872, 10.463], [3.133, 3.322, 10.332], [10.248, 1.844, 14.956], [9.349, 5.873, 6.434], [5.74, 9.789, 10.119], [0.843, 7.262, 14.296], [0.928, 7.764, 10.258], [8.902, 1.745, 8.503], [5.606, 2.647, 10.872], [9.834, 4.478, 7.148], [4.773, 5.378, 10.519], [6.134, 2.341, 12.421], [10.271, 2.244, 10.844], [1.863, 9.152, 7.303], [10.144, 7.732, 8.084], [6.03, 9.548, 5.593], [9.42, 3.087, 6.343], [0.948, 4.583, 7.297], [9.185, 1.55, 6.902], [3.348, 5.159, 8.48], [5.986, 6.431, 10.435], [7.209, 9.273, 7.928], [2.166, 7.961, 6.189], [7.922, 1.814, 16.232], [10.352, 8.636, 9.435], [8.113, 3.424, 10.574], [1.078, 0.036, 7.665], [4.611, 9.432, 7.772], [5.838, 8.989, 8.726], [5.655, 7.423, 9.115], [6.081, 1.87, 18.608], [5.737, 7.556, 20.848], [1.623, 4.161, 24.485], [5.754, 9.392, 18.981], [8.21, 7.735, 20.242], [4.062, 0.652, 24.534], [7.093, 2.386, 20.314], [8.252, 4.166, 20.781], [1.658, 2.414, 22.528], [8.642, 2.522, 18.904], [1.622, 0.661, 24.481], [6.875, 7.655, 24.485], [8.264, 0.431, 20.206], [5.5, 4.155, 23.011], [0.251, 4.158, 23.009], [8.168, 5.904, 24.109], [0.573, 4.171, 20.95], [9.938, 0.863, 19.131], [0.718, 7.594, 17.384], [1.905, 5.959, 20.448], [5.767, 4.043, 20.558], [4.065, 4.154, 24.535], [5.499, 0.653, 23.012], [9.312, 0.657, 24.537], [3.532, 2.448, 18.971], [1.66, 9.406, 22.527], [3.135, 9.354, 18.727], [9.315, 4.156, 24.535], [3.087, 6.128, 18.704], [0.453, 7.487, 20.776], [9.631, 2.409, 22.719], [7.642, 2.473, 12.996], [0.602, 5.543, 18.828], [8.166, 9.404, 24.11], [9.636, 9.409, 22.721], [4.383, 2.404, 22.722], [7.045, 9.368, 20.475], [10.074, 0.34, 17.105], [6.91, 5.906, 22.526], [9.634, 5.906, 22.716], [0.526, 0.775, 20.882], [4.257, 4.328, 18.714], [5.754, 5.896, 18.734], [1.624, 5.665, 16.943], [8.165, 2.406, 24.112], [4.384, 9.403, 22.719], [6.911, 9.4, 22.528], [6.874, 4.158, 24.482], [1.624, 7.654, 24.479], [4.429, 0.583, 19.149], [1.661, 5.902, 22.523], [4.06, 3.937, 14.878], [2.977, 0.595, 20.605], [4.385, 5.904, 22.719], [0.249, 0.659, 23.012], [3.01, 7.709, 20.675], [0.446, 4.185, 16.241], [8.546, 5.709, 18.726], [1.804, 9.384, 20.385], [2.043, 2.469, 20.437], [9.316, 7.654, 24.531], [5.755, 0.706, 20.897], [0.252, 7.655, 23.007], [5.503, 7.653, 23.012], [2.916, 5.903, 24.107], [2.914, 2.405, 24.11], [4.064, 7.653, 24.535], [7.087, 5.821, 20.332], [2.916, 9.402, 24.109], [6.908, 2.404, 22.529], [6.872, 0.654, 24.482], [4.447, 7.723, 19.114], [5.691, 0.04, 15.194], [1.255, 8.806, 14.857], [5.857, 0.702, 12.33], [6.889, 6.695, 16.539], [10.028, 8.762, 16.098], [6.227, 9.563, 13.602], [3.09, 4.307, 20.456], [8.578, 8.19, 17.415], [9.834, 7.137, 14.918], [1.919, 6.33, 15.097], [8.78, 10.042, 15.121], [4.28, 0.635, 17.102], [5.403, 3.436, 16.334], [4.756, 7.717, 17.074], [0.136, 9.427, 19.206], [9.798, 7.5, 18.948], [0.069, 3.754, 13.492], [5.994, 1.58, 16.543], [9.627, 2.177, 12.746], [9.752, 4.114, 19.37], [3.306, 4.571, 16.853], [3.644, 9.226, 15.932], [0.679, 2.529, 18.951]]}, "structure_after_r2SCAN": {"cell_angstrom": [10.5, 10.5, 30.0], "elements": "O O O Si O Si Si Si O O O O O O Si O Si Si O O O O O O Si O Si O O Si Si Si O Si O O O Si Si O O O O O O O O Si O O O Si O Si O O O O O O Si O Si O Si O Si O Si O Si O O O O O O O Hf O O O O O O Hf Hf Hf O Hf O Hf O O Hf O O O O O O O O O O Hf O O Hf O O O O Hf O Hf Hf O O O O Hf O Hf O O Hf O O O Hf Hf O O Hf Hf Hf Hf O Hf Hf O O Hf O O O La Sn Sn O O O O O O O O O Sn O Sn Sn Sn O La O", "tags": "10100011111111100111100011000101010111110011101110101110000000100111000011211211212212221111122212121121122211221111222221211221111121222221222111111111111111111111111", "positions_angstrom": [[5.959, 6.729, 12.012], [4.009, 0.845, 6.059], [1.974, 2.778, 14.656], [4.506, 9.771, 6.174], [3.148, 3.468, 6.527], [2.521, 4.906, 7.123], [3.328, 4.848, 10.056], [8.868, 1.988, 10.058], [5.618, 7.677, 14.454], [9.98, 5.583, 10.794], [4.127, 5.547, 13.827], [9.608, 0.063, 12.593], [2.17, 5.579, 10.886], [6.627, 5.38, 14.397], [0.391, 3.031, 14.882], [4.399, 2.02, 8.419], [7.486, 9.611, 6.366], [4.222, 2.138, 10.049], [4.872, 2.764, 13.486], [3.711, 0.74, 10.741], [7.538, 8.96, 12.233], [7.993, 0.663, 6.224], [10.472, 0.589, 6.609], [8.596, 8.468, 5.951], [5.582, 6.247, 13.53], [7.46, 5.844, 10.048], [9.773, 7.464, 6.507], [3.448, 8.718, 5.463], [9.188, 4.302, 8.637], [4.803, 10.224, 11.379], [3.411, 1.947, 7.122], [8.717, 4.846, 10.078], [0.634, 7.739, 5.618], [8.727, 0.705, 15.658], [2.069, 1.305, 7.78], [4.457, 9.139, 12.503], [0.822, 6.974, 12.636], [8.617, 9.895, 11.494], [0.831, 6.44, 11.122], [8.041, 0.717, 10.683], [2.666, 6.396, 6.415], [0.243, 10.16, 9.004], [9.159, 8.806, 10.42], [3.111, 3.272, 10.327], [9.901, 1.608, 14.906], [9.349, 5.873, 6.434], [5.715, 9.772, 10.122], [0.553, 7.145, 14.197], [1.015, 7.76, 10.189], [8.902, 1.745, 8.503], [5.571, 2.566, 10.884], [9.834, 4.478, 7.148], [4.83, 5.258, 10.43], [5.997, 2.241, 12.449], [10.26, 2.095, 10.866], [1.863, 9.152, 7.303], [10.144, 7.732, 8.084], [6.03, 9.548, 5.593], [9.42, 3.087, 6.343], [0.948, 4.583, 7.297], [9.185, 1.55, 6.902], [3.348, 5.159, 8.48], [5.978, 6.384, 10.397], [7.209, 9.273, 7.928], [2.166, 7.961, 6.189], [7.494, 1.602, 16.095], [10.392, 8.625, 9.416], [8.172, 3.398, 10.609], [1.078, 0.036, 7.665], [4.611, 9.432, 7.772], [5.838, 8.989, 8.726], [5.655, 7.423, 9.115], [5.546, 1.516, 18.453], [5.174, 7.171, 20.661], [1.038, 3.742, 24.294], [5.223, 9.006, 18.772], [7.64, 7.337, 20.024], [3.477, 0.233, 24.344], [6.554, 1.989, 20.156], [7.707, 3.782, 20.579], [1.073, 1.995, 22.337], [8.105, 2.124, 18.751], [1.037, 0.242, 24.29], [6.29, 7.236, 24.294], [7.701, 0.022, 20.011], [4.914, 3.736, 22.82], [-0.334, 3.739, 22.818], [7.583, 5.485, 23.918], [-0.001, 3.748, 20.757], [9.383, 0.456, 18.964], [0.144, 7.218, 17.221], [1.355, 5.561, 20.283], [5.208, 3.633, 20.403], [3.48, 3.735, 24.344], [4.914, 0.234, 22.822], [8.727, 0.238, 24.346], [2.977, 2.057, 18.761], [1.075, 8.987, 22.336], [2.613, 8.972, 18.57], [8.73, 3.737, 24.344], [2.558, 5.744, 18.559], [-0.127, 7.085, 20.593], [9.046, 1.99, 22.528], [7.487, 2.435, 13.033], [0.071, 5.17, 18.666], [7.581, 8.985, 23.92], [9.051, 8.99, 22.53], [3.798, 1.985, 22.531], [6.468, 8.973, 20.288], [9.532, -0.042, 16.902], [6.324, 5.487, 22.335], [9.049, 5.487, 22.525], [-0.046, 0.371, 20.695], [3.753, 3.922, 18.55], [5.224, 5.491, 18.594], [1.212, 5.414, 16.841], [7.58, 1.987, 23.921], [3.799, 8.984, 22.528], [6.326, 8.981, 22.337], [6.289, 3.739, 24.291], [1.039, 7.236, 24.288], [3.874, 0.189, 18.933], [1.075, 5.484, 22.332], [3.719, 3.794, 14.761], [2.417, 0.21, 20.41], [3.8, 5.485, 22.528], [-0.337, 0.24, 22.821], [2.44, 7.314, 20.5], [0.075, 3.899, 16.206], [8.014, 5.324, 18.525], [1.269, 8.992, 20.198], [1.49, 2.07, 20.241], [8.731, 7.235, 24.341], [5.186, 0.292, 20.701], [-0.334, 7.236, 22.816], [4.918, 7.234, 22.821], [2.33, 5.484, 23.916], [2.329, 1.986, 23.919], [3.479, 7.234, 24.345], [6.542, 5.427, 20.165], [2.331, 8.983, 23.918], [6.323, 1.985, 22.338], [6.286, 0.236, 24.291], [3.901, 7.35, 18.906], [5.397, -0.169, 15.077], [0.904, 8.649, 14.868], [5.84, 0.596, 12.372], [6.451, 6.21, 16.459], [9.556, 8.5, 15.958], [6.305, 9.394, 13.631], [2.525, 3.901, 20.273], [8.073, 7.851, 17.195], [9.482, 7.018, 14.607], [1.546, 6.15, 15.029], [8.246, 9.824, 14.893], [3.832, 0.272, 16.887], [4.994, 3.204, 16.281], [4.247, 7.302, 16.889], [-0.4, 9.032, 19.009], [9.252, 7.116, 18.764], [-0.218, 3.608, 13.494], [5.55, 1.323, 16.411], [9.41, 2.053, 12.686], [9.222, 3.721, 19.156], [2.909, 4.316, 16.677], [3.41, 8.878, 15.546], [0.13, 2.109, 18.748]]}, "run_times": ["melt and quench of 2 cells with the learned potential PET-MAD, 64 runs (167 atoms): 2,199 to 6,487 s each on 4 vCPUs (AMD EPYC, Intel Xeon).", "r²SCAN relaxation, 127 runs (167 atoms): 126 to 1,233 s each on 16 vCPUs (AMD EPYC, Intel Xeon).", "HSE06 single point, 4 runs (167 atoms): 661 to 1,401 s each on 16 vCPUs (AMD EPYC, Intel Xeon)."]}